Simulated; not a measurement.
{"formula": "Ag4AuZn8", "space_group": "Pmm2", "property": "optical response and colour of a metal", "method": {"name": "r²SCAN", "program": "dft", "known_error": "In our tests on 21 metals, its reflectance near 633 nm missed the measured one by 4 percentage points in the median, but by 19 to 28 in copper, TiN and AuAl₂, and in an earlier test by 38 in VN."}, "notes": ["The spectrum is that of independent particles, without local fields or spin–orbit coupling. The free electrons' damping isn't calculated, but taken as 0.1 eV. The transitions between bands are smeared by 0.1 eV, and their lifetimes, which would smooth peaks and dips, are left out.", "A reflectance is a flat surface's at normal incidence, and the colour is that of its mirror reflection in daylight. They and ε are means over polarisations. The film is free-standing and has that mean ε, and the sunlight is AM1.5G. The sphere is far smaller than the wavelength, and a value for a range is a mean over photon energy. The dip is the lowest clear local minimum from 390 to 750 nm, and its place is only rough.", "r²SCAN puts the filled d bands of Ag too high, so any transitions from them begin too low, in a true metal by some tenths of an eV.", "The lowest plasmon is taken as the first energy at which ε₁ rises through zero with an ε₂ under 2, or under 5 if that zero is sharp. The strongest peak of energy loss can lie far higher. Over 8 eV ε₁ often grazes zero, so the plasmon can be many eV wide, and another zero could have counted. Its energy hasn't been tested against measurement."], "caution": "The crystal's structure or ground state is in some doubt; see the notes after the results.", "structure": {"cell": {"a": 2.988, "b": 4.341, "c": 15.594}, "sites": [["Ag", "1a", 0, 0, 0], ["Ag", "1b", 0, 0.5, 0.1367], ["Ag", "1c", 0.5, 0, 0.4128], ["Ag", "1d", 0.5, 0.5, 0.623], ["Au", "1a", 0, 0, 0.7169], ["Zn", "1a", 0, 0, 0.2722], ["Zn", "1a", 0, 0, 0.5558], ["Zn", "1b", 0, 0.5, 0.4582], ["Zn", "1b", 0, 0.5, 0.8165], ["Zn", "1c", 0.5, 0, 0.1398], ["Zn", "1c", 0.5, 0, 0.856], ["Zn", "1d", 0.5, 0.5, -0.0333], ["Zn", "1d", 0.5, 0.5, 0.295]], "relaxed_in": "r²SCAN", "starting_structure": "a calculated one from the Alexandria database"}, "values": {"unscreened_plasma_energy_of_free_electrons_eV": 6.57, "least_unscreened_plasma_energy_over_polarisations_eV": 5.52, "polarisation_of_plasmon_and_onset": "along b", "lowest_plasmon_eV": 10.22, "interband_onset_eV": null, "reflectance_percent": {"450 nm": 76, "550 nm": 75, "633 nm": 73, "650 nm": 72}, "permittivity_at_633_nm": {"ε1": -19, "ε2": 27}, "dip_in_reflectance": {"wavelength_nm": 660, "reflectance_percent": 72}, "interband_ε2": {"0.5 eV": 128, "0.75 eV": 66, "1 eV": 45, "1.25 eV": 34, "1.5 eV": 31, "2 eV": 26, "3 eV": 8.7, "5 eV": 2.9}, "plasmonic_quality_−ε1/ε2_at_633_nm": 0.7, "colour_CIELAB": {"L*": 89, "a*": -1, "b*": -1, "C*": 2}, "sunlight_absorbed_by_an_opaque_piece_percent": 22, "daylight_through_a_10_nm_film_percent": 16, "width_of_hyperbolic_range_eV": 0.0, "absorption_of_a_small_sphere_in_water_um2_per_um3": {"400 to 700 nm": 10, "700 to 1350 nm": 2.8}, "mean_interband_ε2_from_800_to_2500_nm": 53}, "ground_state": {"method": "r²SCAN", "program": "dft", "energy_above_hull_meV_per_atom": 63, "magnetic_order": "none"}, "notes_on_the_results": {"notes": ["The free electrons' plasma energy is 6.57 eV (6.5 along a, 7.5 along b and 5.5 along c). The plasmon is given for light polarised along b, where the crystal conducts best. With the transitions between bands, the lowest plasmon lies at 10.22 eV, where that polarisation's ε₁ rises through zero and ε₂, with the free electrons' part, is 1.8.", "For light polarised along b, the ε₂ of the transitions between bands is already over 1 at 0.3 eV, the lowest energy that is looked at, so no onset is given. A clear window, in which it stays under 1 just above the plasmon, is looked for only where the plasmon lies under 5 eV.", "At 633 nm, depending on the polarisation, it reflects 72% along a, 69% along b and 76% along c, a contrast of 7 points.", "The absorption of a small sphere of it in water has no strong, clear peak between 0.5 and 5 eV, but rises to 185 μm² per μm³ by 5 eV. The sphere's plasmon needs ε₁ near −3.5 and a small ε₂.", "The remaining notes are on the crystal's structure and ground state.", "The crystal's relaxation moved far from the starting structure."]}, "run_times": {"this_property": ["r²SCAN single point with independent-particle optics (13 atoms, 280 k-points, 159 bands, k·p interpolation between the k-points): 5.4 min on 4 vCPUs (Intel Xeon)."]}}